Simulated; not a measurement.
{"formula": "YGa3(BO3)4", "space_group": "R32", "property": "Bader charges", "method": {"name": "r²SCAN, with Bader's analysis of the density", "program": "our DFT code", "known_error": "In our tests on over 100 crystals, our DFT code's and VASP's mean charges of an element differed by 0.01 e in the median, and by about 0.3 e at most, in perchlorates, where our DFT code's match a calculation with all the electrons."}, "notes": ["A Bader charge is not an oxidation state: in a salt it's usually smaller, and in an alloy it also counts how the atoms share the space.", "Our own script averages the atoms' charges, and gives any maximum of the density on a bond between two like atoms of a non-metal or metalloid to those atoms.", "The remaining notes are on the crystal's structure and ground state.", "The gap in r²SCAN is typically 20 to 30% too narrow, by our tests."], "values": {"mean_charges_e": {"Y": 2.33, "Ga": 2.09, "B": 2.43, "O": -1.53}, "mean_basin_volumes_Å3": {"Y": 12.7, "Ga": 6.9, "B": 1.4, "O": 12.7}}, "structure": {"cell": {"a": 9.45, "c": 7.433}, "sites": [["Y", "3a", 0, 0, 0], ["Ga", "9d", 0.5511, 0, 0], ["B", "3b", 0, 0, 0.5], ["B", "9e", 0.4465, 0, 0.5], ["O", "9e", 0.5919, 0, 0.5], ["O", "9e", 0.8543, 0, 0.5], ["O", "18f", 0.0272, 0.2123, 0.1832]], "relaxed_in": "r²SCAN", "starting_structure": "a calculated one from the Materials Project"}, "ground_state": {"method": "r²SCAN", "program": "our DFT code", "energy_above_hull_meV_per_atom": 5, "magnetic_order": "none"}, "run_times": {"this_property": ["Our DFT code, r²SCAN single point with Bader charges (20 atoms, 208 k-points): 35 s on 4 vCPUs (AMD EPYC)."]}}